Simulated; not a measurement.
{"formula": "KNa2P3O9", "space_group": "P-1", "property": "point defect", "of": {"defect": "Na on K's site"}, "method": {"name": "HSE06 supercell at one k-point, with the atoms held where r²SCAN left them after a search in PBEsol, and corrected for its size", "program": "VASP 6.6.1, with our DFT code for the band gap and the permittivities, and pydefect 0.10.1 for the correction"}, "notes": ["Charges from +2 to −2 were calculated, in a supercell of 90 atoms whose images lie 10.8 Å apart. There, at one mean-value k-point, away from Γ, VASP relaxed 15 defect structures with PBEsol, and then, with r²SCAN, the best at each charge that the defect held. A relaxation stops, often at its first step in the second functional, once it is predicted to gain under 4 meV more in the first or 8 meV in the second, and that gain is counted. One that runs out of steps may have up to 50 meV left. The size correction (after Kumagai and Oba) uses a static permittivity of 5.4 to 6.7 by axis.", "An electron that might trap itself beside it wasn't sought.", "The remaining notes are on the crystal's structure and ground state.", "The gap in r²SCAN is typically 20 to 30% too narrow, by our tests."], "caution": "Some of these results are doubtful; see the notes after them.", "values": {"stable_charges": null, "transition_levels": null}, "structure": {"cell": {"a": 6.728, "b": 6.878, "c": 9.449, "alpha": 86.91, "beta": 70.04, "gamma": 75.55}, "sites": [["K", "2i", 0.1588, 0.4648, 0.1628], ["Na", "2i", 0.2274, 0.9273, 0.8294], ["Na", "2i", 0.2851, 0.2166, 0.4869], ["P", "2i", 0.237, 0.7448, 0.4763], ["P", "2i", 0.2931, 0.9547, 0.1942], ["P", "2i", 0.3746, 0.3877, 0.7811], ["O", "2i", 0.0623, 0.6496, 0.5671], ["O", "2i", 0.1492, 0.8723, 0.3503], ["O", "2i", 0.1576, 0.0042, 0.0963], ["O", "2i", 0.248, 0.2659, 0.7386], ["O", "2i", 0.2583, 0.5785, 0.8697], ["O", "2i", 0.3326, 0.867, 0.548], ["O", "2i", 0.3943, 0.1067, 0.2294], ["O", "2i", 0.4317, 0.5682, 0.3662], ["O", "2i", 0.479, 0.7483, 0.1264]], "relaxed_in": "r²SCAN", "starting_structure": "a measured one from the Crystallography Open Database"}, "ground_state": {"method": "r²SCAN", "program": "our DFT code", "energy_above_hull_meV_per_atom": 1, "magnetic_order": "none"}, "notes_on_the_results": {"notes": ["VASP then ran HSE06 on two of the defect's structures and on the perfect cell, with the atoms held. Those are the states that were stable in r²SCAN or might become so, and the hybrid hasn't tested any other charge. The valence-band top is the perfect cell's highest level, moved by r²SCAN's step from its k-point to the true top, and the gap of 7.2 eV is HSE06's by our DFT code.", "Its levels in HSE06 aren't settled, since the study in r²SCAN, with self-interaction taken out, traps a hole on it, and the hybrid binds it less than that study does, and by under 0.6 eV if at all, on a structure from that study.", "Counting from the valence-band top, the study from r²SCAN's energies, in the same gap, has (+1/0) at 1.27 eV. That study's energy at a charge of +1 isn't plain r²SCAN's, whose self-interaction tends to spread a carrier. The trapped hole's energy is taken from its orbital, as calculated in the same structure without that carrier. Not all of that study's levels are settled.", "These further numbers aren't settled. By HSE06's own states, at +1 and 0, (+1/0) lies 0.10 eV above the valence-band top."], "on_the_method": {"known_error": "This sort of defect wasn't checked systematically, but donors' levels deeper than 0.1 eV were 0.3 eV from measured ones on average, and anion vacancies' 0.5 eV."}}, "run_times": {"this_property": ["Our DFT code, r²SCAN single point (30 atoms, 24 k-points): 23 s on 4 vCPUs (AMD EPYC).", "Our DFT code, HSE06 single point with band energies (30 atoms, 18 k-points, bands at 3 k-points): 2.1 min on 16 vCPUs (AMD EPYC).", "Our DFT code, r²SCAN single point with band energies (30 atoms, 60 k-points, bands at 4 k-points): 13 s on 16 vCPUs (AMD EPYC).", "Our DFT code, r²SCAN DFPT Γ-point phonons, permittivity and Born charges with their ground state (30 atoms, 24 k-points, further k-points of its own for the field's response): 87 s on 16 vCPUs (AMD EPYC).", "pydefect, finite-size charge corrections, 22 runs: 2 to 3 s each on 4 vCPUs, summing to 52 s.", "Its runs, timed or not, include those on the perfect crystal, and the semilocal search for the defect's structures."]}}